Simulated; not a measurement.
{"formula": "PdGeS3", "space_group": "C2/m", "property": "spin–orbit splittings at the band edges", "method": {"name": "r²SCAN with spin–orbit coupling", "program": "dft", "known_error": "In our tests on 11 semiconductors with no atom heavier than tellurium, r²SCAN's split-off energies were typically 5% under the measured ones (in Carrier and Wei, arXiv:cond-mat/0403409), while its gaps are usually too narrow, and its spin splittings have had only one test against measurement (Sakano et al., arXiv:1205.3005)."}, "notes": ["The bands, and so the gap, were made self-consistent with spin–orbit coupling, with no atom moved.", "The crystal has an inversion, which with time reversal keeps every level twofold, so no band's spins are split.", "Coordinates of k are in the reciprocal axes of the conventional cell.", "The remaining notes are on the crystal's structure and ground state.", "The gap in r²SCAN+rVV10 is typically 20 to 30% too narrow, by our tests."], "values": {"r²SCAN_gap_without_the_coupling_eV": 1.35, "r²SCAN_gap_with_the_coupling_eV": 1.34, "valence_top_at": "near k = (0.2, 0, 0.43)", "conduction_bottom_at": "near k = (0, 0.23, 0.5)", "valence_spin_splitting_meV": 0, "valence_spin_splitting_coefficient_α_eV_Å": 0, "conduction_spin_splitting_meV": 0, "conduction_spin_splitting_coefficient_α_eV_Å": 0}, "structure": {"cell": {"a": 14.185, "b": 3.462, "c": 9.102, "beta": 106.76}, "sites": [["Pd", "4i", 0.1137, 0, 0.4724], ["Ge", "4i", 0.4145, 0, 0.1917], ["S", "4i", 0.1289, 0, 0.9679], ["S", "4i", 0.3227, 0, 0.3543], ["S", "4i", 0.4221, 0, 0.7073]], "relaxed_in": "r²SCAN+rVV10", "starting_structure": "a calculated one from the Materials Project"}, "ground_state": {"method": "r²SCAN+rVV10", "program": "dft", "energy_above_hull_meV_per_atom": 0, "magnetic_order": "none"}, "notes_on_the_results": {"notes": ["Without the coupling, neither edge is a threefold level that lies clear of the other bands, so no split-off energy is given."]}, "run_times": {"this_property": ["r²SCAN single point, 2 runs (10 atoms): 5 s (60 k-points) and 21 s (225 k-points) on 4 vCPUs.", "r²SCAN single point with band energies (10 atoms, 60 k-points, bands at 104 k-points): 9 s on 16 vCPUs (AMD EPYC).", "r²SCAN single point with band energies, 2 runs (10 atoms, 60 k-points): 9 s (bands at 52 k-points) and 17 s (bands at 56 k-points) on 4 vCPUs.", "r²SCAN+SOC single point with band energies (10 atoms, 60 k-points, with a search for the band edges): 5.7 min on 16 vCPUs (Intel Xeon).", "Together these used 97 vCPU-minutes."]}}